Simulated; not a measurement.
{"formula": "HgF2", "space_group": "Fm-3m", "property": "relaxed structure and ground state", "method": {"name": "r²SCAN+D3", "program": "dft", "in_general": "The crystal is relaxed with density functional theory in a plane-wave PAW code, using r²SCAN+D3, with spin. That is r²SCAN, a meta-GGA functional, with the D3(BJ) correction for dispersion forces. DFT starts from a learned potential's guess (PET-MAD or PET-OMat) where that lies near the starting structure, and from the starting structure too where the guess goes far. A few collinear magnetic orders are tried wherever a moment survives, and the relaxation keeps the starting symmetry unless such an order lowers it. All this is at 0 K, for perfectly ordered crystals, without zero-point energy, spin–orbit coupling or a Hubbard U. D3 adds an attraction between pairs of atoms, whose strength goes by their elements and their numbers of neighbours. It is used with Becke–Johnson damping and without its three-body term. D4 has one, but its pair terms differ too, since they depend on charges and have other fitted numbers. In the binding between layers, chains or molecules, that difference outweighed the triples in about half of 38 crystals that we compared. For some elements the pairs' strength can change abruptly with the number of neighbours, which put steps of up to 75 meV per atom in the energies of their measured crystals as we scaled the cells. Such steps turned up with Cr, Mn, Fe, Co, Ni, Ge, Mo, Tc, Ru, Pd, In, Sn, W, Re, Tl and Pb, though seldom with some of them."}, "values": {"volume_Å3_per_atom": 14.1, "density_g_per_cm3": 9.36, "formation_energy_eV_per_atom": -1.629, "band_gap_eV": 1.5, "least_direct_gap_eV": 1.5, "magnetic_order": "none"}, "structure": {"cell": {"a": 5.532}, "sites": [["Hg", "4a", 0, 0, 0], ["F", "8c", 0.25, 0.25, 0.25]], "relaxed_in": "r²SCAN+D3", "starting_structure": "a measured one from the Crystallography Open Database", "before_relaxation": {"space_group": "Fm-3m", "cell": {"a": 5.54}, "sites": [["Hg", "4a", 0, 0, 0], ["F", "8c", 0.25, 0.25, 0.25]]}}, "measured": ["Measured at an unlisted temperature: a = 5.540 Å (Ebert and Woitinek, Zeitschrift für anorganische und allgemeine Chemie, 1933; COD 1010580). Cells that old were often given in kX units, and so may be 0.2% too short. The relaxed volume is 0.4% smaller."], "notes_on_the_results": {"notes": ["Relaxed HgF₂: space group Fm-3m, 3 atoms in the primitive cell, 14.10 Å³ per atom, 9.36 g/cm³", "Neighbours: Hg has 8 F at 2.40 Å [HgF₈ cube]. F has 4 Hg at 2.40 Å. The shortest Hg–Hg distance is 3.91 Å.", "Formation energy: −1.629 eV per atom, from solid Hg (space group R-3m) and F₂ molecules.", "Magnetism: no moments survive from a start with parallel spins.", "Band gap (r²SCAN+D3): 1.50 eV, direct, at Γ."]}, "run_times": {"this_calculation": ["r²SCAN+D3 single point (3 atoms, 6×6×6 k-mesh, spin-polarised): 3 s on 4 vCPUs (Intel Xeon).", "r²SCAN+D3 relaxation, 2 runs (3 atoms): 3 s (1,024 k-points, 2 steps) and 9 s (6×6×6 k-mesh, 7 steps) on 4 vCPUs.", "r²SCAN+D3 single point with band energies, 2 runs (3 atoms, 6×6×6 k-mesh): 1 s (bands at 68 k-points) and 2 s (bands at 2 k-points) on 4 vCPUs (AMD EPYC).", "s-dftd3, D3 dispersion energies at several volumes (3 atoms): 2 s on 4 vCPUs (AMD EPYC).", "Together these used 80 vCPU-seconds."]}}